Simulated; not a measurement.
{"formula": "NiGeTeO6", "space_group": "P-31c", "property": "effective masses", "method": {"name": "r²SCAN+U without spin–orbit coupling or phonons, as the bare bands' conductivity masses, averaged over each edge's carriers at 300 K", "program": "The DFT code and BoltzTraP2 26.3.1"}, "notes": ["A carrier's mass is the harmonic mean over directions.", "The distance to the next band is the least at one k-point, among the states within 0.1 eV of the edge.", "The moments are held in their order, which a real crystal may have lost at 300 K. Another order, even of nearly the same energy, can halve or double a heavy mass.", "These masses can depend strongly on the U, and with the same U two codes differed by a quarter in one of our tests. Real carriers in such a crystal may hop as small polarons, which are left out.", "Coordinates of k are in the reciprocal axes of the conventional cell.", "The remaining notes are on the crystal's structure and ground state.", "In our tests on oxides of divalent Mn or Ni, the gap in r²SCAN with a U was mostly too narrow, by up to 1.8 eV.", "r²SCAN+U can choose the wrong magnetic order, or give one to a crystal that really has none."], "caution": "Some of these results are doubtful; see the notes after them.", "values": {"electron_mass_mₑ": 0.35, "electron_masses_by_direction_mₑ": {"in the ab plane": 0.32, "along c": 0.42}, "electron_density_of_states_mass_mₑ": 0.34, "effective_density_of_conduction_states_at_300_K_per_cm3": 5e+18, "conduction_bottom_at": "Γ", "distance_to_the_next_conduction_band_of_its_spin_eV": 1.25, "hole_mass_mₑ": 3.2, "hole_masses_by_direction_mₑ": {"in the ab plane": 8.1, "along c": 1.4}, "hole_density_of_states_mass_mₑ": 7.4, "effective_density_of_valence_states_at_300_K_per_cm3": 5.1e+20, "valence_top_at": "near k = (0.67, −0.33, 0.27)", "distance_to_the_next_valence_band_of_its_spin_eV": 0.11}, "structure": {"cell": {"a": 4.97, "c": 8.908}, "sites": [["Ni", "2b", 0, 0, 0], ["Ge", "2c", "1/3", "2/3", 0.25], ["Te", "2d", "2/3", "1/3", 0.25], ["O", "12i", 0.005, 0.3579, 0.1335]], "relaxed_in": "r²SCAN+U (U = 2.4 eV on Ni)", "starting_structure": "a calculated one from the Alexandria database"}, "ground_state": {"method": "r²SCAN+U", "program": "dft", "energy_above_hull_meV_per_atom": 18, "magnetic_order": "antiferromagnetic"}, "notes_on_the_results": {"on_the_method": {"known_error": "We have no test on magnets or on bands as narrow as its holes', whose masses depend strongly on the functional and the U, and whose real carriers often hop as small polarons."}}, "run_times": {"this_property": ["r²SCAN+U single point with band energies, 5 runs (18 atoms, 320 k-points, spin-polarised): from 15 s (bands at 58 k-points) to 43 s (bands at 320 k-points) on 16 vCPUs (AMD EPYC), summing to 2.5 min.", "BoltzTraP2, band interpolation and Boltzmann transport (18 atoms, 10 bands, 581 irreducible k-points): 11 s on 4 vCPUs (AMD EPYC).", "Together these used 42 vCPU-minutes."]}}